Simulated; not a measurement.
{"formula": "CaAu8Sn3", "space_group": "R3m", "property": "Mössbauer parameters", "of": {"nucleus": "197Au"}, "method": {"name": "r²SCAN", "program": "dft", "known_error": "Those of linear gold(I) were 11 to 38% too small, and those of square-planar gold(III) up to 1.9 mm/s off, most of all where the measured one is near zero."}, "notes": ["Spin–orbit coupling is left out, which can move the gradients at and beside Au and Sn. In our tests it moved some heavy elements' by next to nothing, and Bi's in Bi₂Se₃ by over half."], "values": {"sites": {"Au1": {"isomer_shift_mm_per_s": null, "quadrupole_splitting_mm_per_s": -2.48, "Vzz_1e21_V_per_m2": -23.4, "asymmetry": 0, "Vzz_axis": "along c"}, "Au2": {"isomer_shift_mm_per_s": null, "quadrupole_splitting_mm_per_s": -2.77, "Vzz_1e21_V_per_m2": -26.1, "asymmetry": 0, "Vzz_axis": "along c"}, "Au3": {"isomer_shift_mm_per_s": null, "quadrupole_splitting_mm_per_s": -2.75, "Vzz_1e21_V_per_m2": -25.9, "asymmetry": 0.08, "Vzz_axis": "at 35° to its shortest bond (to Au)"}, "Au4": {"isomer_shift_mm_per_s": null, "quadrupole_splitting_mm_per_s": -2.5, "Vzz_1e21_V_per_m2": -23.5, "asymmetry": 0.09, "Vzz_axis": "at 33° to its shortest bond (to Au)"}}}, "structure": {"cell": {"a": 5.589, "c": 27.656}, "sites": [["Ca", "3a", 0, 0, 0], ["Au", "3a", 0, 0, 0.1891], ["Au", "3a", 0, 0, 0.6882], ["Au", "9b", 0.166, 0.834, 0.2731], ["Au", "9b", 0.1674, 0.8326, 0.7709], ["Sn", "3a", 0, 0, 0.3867], ["Sn", "3a", 0, 0, 0.5057], ["Sn", "3a", 0, 0, 0.8716]], "relaxed_in": "r²SCAN", "starting_structure": "a calculated one from the Alexandria database"}, "ground_state": {"method": "r²SCAN", "program": "dft", "energy_above_hull_meV_per_atom": 112, "magnetic_order": "none"}, "notes_on_the_results": {"notes": ["The parameters are for atoms at rest. Velocities are for the γ ray of 77.3 keV. The splitting has the sign of eQVzz, for the ground level's tabulated quadrupole moment Q of +547 mb (Stone, IAEA, INDC(NDS)-0833, 2021). A site's number counts its element's sites in the structure's order.", "At Au1 the isomer shift comes out as +0.29 mm/s.", "At Au2 the isomer shift comes out as +1.10 mm/s.", "At Au3 the isomer shift comes out as +1.25 mm/s.", "At Au4 the isomer shift comes out as +0.58 mm/s.", "By Löwdin's projections in the DFT code, Au2's d orbitals hold 9.73 electrons, and dxy + dx²−y² − (dxz + dyz)/2 − dz² is +0.03, with z along the axis of Vzz; Au3's d orbitals hold 9.73 electrons, and dxy + dx²−y² − (dxz + dyz)/2 − dz² is +0.02, with z along the axis of Vzz; Au4's d orbitals hold 9.72 electrons, and dxy + dx²−y² − (dxz + dyz)/2 − dz² is +0.01, with z along the axis of Vzz. These counts move charge from anions to cations, so they compare only between sites with like neighbours, and to about 0.03 electron. A positive imbalance makes Vzz more positive, but uneven p orbitals, which aren't counted, often outweigh it.", "The isomer shift is against a source in Pt, from the density at the nucleus by a straight line that is fitted to the measured shifts of 12 sites. It misses those by nearly a fifth of their range, so the shift isn't given as a value."]}, "run_times": {"this_property": ["r²SCAN single point with electric field gradients (12 atoms, 864 k-points): 3.5 min on 4 vCPUs (Intel Xeon).", "r²SCAN single point with electric field gradients on a coarser k-mesh as a check (12 atoms, 392 k-points): 42 s on 4 vCPUs (Intel Xeon).", "r²SCAN single point (12 atoms, 392 k-points): 92 s on 4 vCPUs (Intel Xeon).", "Together these used 23 vCPU-minutes."]}}